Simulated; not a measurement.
{"formula": "Y4ScS4", "space_group": "I4/m", "property": "electric field gradients and quadrupole couplings", "method": {"name": "r²SCAN", "program": "dft", "known_error": "In our tests on 74 crystals, 83 quadrupole couplings of various elements lay typically 10% from the measured ones, and within 25% four times in five, though small ones can be far off."}, "notes": ["The gradients are for atoms at rest. Vzz is the tensor's principal value of largest size. A coupling is the size of eQVzz/h, for the isotope's tabulated quadrupole moment Q (Stone, IAEA, INDC(NDS)-0833, 2021)."], "caution": "Some of these results are doubtful; see the notes after them.", "values": {"sites": {"Y": {"Vzz_1e21_V_per_m2": 0.1, "asymmetry": 0.41}, "Sc": {"Vzz_1e21_V_per_m2": 0.89, "asymmetry": 0.0, "Vzz_axis": "along c", "isotope": "45Sc", "quadrupole_coupling_size_MHz": 4.74, "highest_NQR_line_MHz": 1.02}, "S": {"Vzz_1e21_V_per_m2": 0.56, "asymmetry": 0.87, "isotope": "33S", "quadrupole_coupling_size_MHz": 0.943, "highest_NQR_line_MHz": 0.527}}}, "structure": {"cell": {"a": 8.514, "c": 5.487}, "sites": [["Y", "8h", 0.2016, 0.4015, 0], ["Sc", "2a", 0, 0, 0], ["S", "8h", 0.0953, 0.7072, 0]], "relaxed_in": "r²SCAN", "starting_structure": "a calculated one from the Alexandria database"}, "ground_state": {"method": "r²SCAN", "program": "dft", "energy_above_hull_meV_per_atom": 48, "magnetic_order": "none"}, "notes_on_the_results": {"notes": ["At Sc, a coarser mesh of k-points changes the gradient by 6%.", "At Y and S, a coarser mesh of k-points may change the gradient by up to a quarter, or by 0.04 × 10²¹ V/m² where it is small.", "Where the asymmetry is near 1, Vzz's sign and axis say little."]}, "run_times": {"this_property": ["r²SCAN single point with electric field gradients, 2 runs (9 atoms): 11 s (1,215 k-points) and 14 s (2,048 k-points) on 16 vCPUs (AMD EPYC)."]}}